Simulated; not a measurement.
{"formula": "Na3Np2TcN6", "space_group": "C2/m", "property": "magnetic ordering temperature, exchange couplings and magnons", "method": {"name": "r²SCAN fit to collinear orders' energies, with a classical Monte Carlo", "program": "The DFT code and UppASD 6.0.2", "known_error": "On insulators in our tests, it came within a quarter of the measured ordering temperature for 8 of 17, and was mostly too high."}, "notes": ["These values belong to the calculated collinear order, which may well not be the real one, and another order would have others.", "The Curie–Weiss temperature is much rougher than an ordering temperature, and can have the wrong sign where couplings compete.", "The remaining notes are on the crystal's structure and ground state.", "A partly filled 5f shell has several states in r²SCAN, and a calculation can end in one that is up to 0.1 eV per atom above the lowest, with another gap and another ranking of the magnetic orders.", "The ground state's moments on neptunium are the spins alone, without the orbital moments that spin–orbit coupling brings. The real moments on neptunium, and their order, may be quite different, or they may vanish.", "r²SCAN puts the filled 5f levels of neptunium too high and the empty ones too low, so the real gap may be much wider than r²SCAN's.", "With spin–orbit coupling a gap in r²SCAN is usually too narrow, so it needn't be nearer the real one than the gap without.", "r²SCAN can choose the wrong magnetic order, or give one to a crystal that really has none."], "caution": "Some of these results are doubtful; see the notes after them.", "structure": {"cell": {"a": 5.666, "b": 10.048, "c": 5.889, "beta": 107.25}, "sites": [["Na", "2a", 0, 0, 0], ["Na", "4g", 0, 0.3425, 0], ["Np", "4h", 0, 0.1642, 0.5], ["Tc", "2d", 0, 0.5, 0.5], ["N", "4i", 0.2387, 0, 0.6933], ["N", "8j", 0.2344, 0.3388, 0.6888]], "relaxed_in": "r²SCAN", "starting_structure": "a calculated one from the Alexandria database"}, "values": {"neel_temperature_K": null}, "ground_state": {"method": "r²SCAN", "program": "dft", "energy_above_hull_meV_per_atom": 52, "magnetic_order": "antiferromagnetic"}, "notes_on_the_results": {"notes": ["Because of the f moments of Np, none of the figures below is given as a value.", "The couplings are from the energies of collinear orders, with the relaxed crystal held. 16 runs were made, in cells of up to 24 atoms, of which 2 are left out, for moments that changed their sizes or directions. The k-meshes have 60 to 125 points.", "They are fitted to E = −Σ J e·e over pairs of unit vectors, so a positive J favours parallel spins. There are 8 couplings, out to 5.9 Å, which take in those of longer bonds. Of the couplings, 1 is too small to tell from none, and taken as none. The fit has no separate term for 2 bonds within that reach, the shortest at 5.77 Å, so their couplings are either missing or taken in by others. The fit misses the energies by 0.45 meV per spin, where those energies span 120 meV per spin. The spins are Np 1.6 and Tc 2.6 μB, by the orders' net moments. Spin–orbit coupling is left out, and the functional describes the f moments of Np badly, so what follows may be far from the truth.", "The chief couplings in meV, each with the first atom's number of such neighbours and how their spins lie: Np–Tc +57.8 (2 at 3.28 Å, parallel), +27.9 (1 at 3.37 Å, opposed); Np–Np +87.8 (1 at 3.30 Å, parallel), −86.2 (2 at 3.32 Å, opposed), −18.5 (2 at 5.67 Å, parallel), +18.5 (4 at 5.77 Å, opposed); Tc–Tc −90.7 (2 at 5.67 Å, parallel).", "All of one atom's couplings add up to: Np +237, Tc −5.78 meV. In such a sum each counts as positive where it favours this order. In the model, parallel spins lie 28 meV per spin above this order, with the structure held.", "Cooled in UppASD, the model ends in a spiral or canted state, 23 meV per spin below this order. That gain is 22.4% of the cooled state's energy. In that state the Np–Tc pairs at 3.28 Å that are parallel in this order have a mean cosine of +0.39, and the Tc–Tc pairs at 5.67 Å that are parallel in this order have a mean cosine of −0.66.", "In a classical Monte Carlo (UppASD) the cooled state orders at 136 K, against 825 K in mean field. That state isn't the collinear order that was calculated. In one direction its order has next to no stiffness, since its layers or chains are hardly coupled or since couplings cancel, and a lone layer or chain of such spins never quite orders. So the Monte Carlo's figure is only an estimate: the temperature at which the order spreads across the finite sample that was simulated, or across one of its layers. Whether and where the real crystal orders would depend on its anisotropy and on quantum fluctuations, which are left out. The Curie–Weiss temperature is +304 K for these classical spins.", "The fit has strong couplings of opposite signs at about 5.7 Å. They may stand in for a longer bond that it lacks, in which case its ordering temperature and magnons may be far off.", "With the same couplings, quantum spins that all had one S would have mean-field and Curie–Weiss temperatures (S + 1)/S times as large as these classical ones. But the model's moments differ in size, and if the real spins do too, no such factor holds."]}, "run_times": {"this_property": ["r²SCAN single point, 13 runs (24 atoms, spin-polarised): from 31 s (60 k-points) to 2.0 min (75 k-points) on 16 vCPUs, summing to 15 min.", "r²SCAN single point, 3 runs (12 atoms, 5×5×5 k-mesh, spin-polarised): 2.0 to 3.4 min each on 4 vCPUs (Intel Xeon), summing to 7.8 min.", "UppASD, classical Heisenberg Monte Carlo temperature scan with the model's ground state (6 spins and 32 couplings per cell, supercells of some thousands of spins): 97 s on 16 vCPUs (AMD EPYC).", "Together these used 4.9 vCPU-hours."]}}